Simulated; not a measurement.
{"formula": "CaVSeO6", "space_group": "P-31c", "property": "a calculation that gave no result", "of": {"calculation": "magnetocrystalline anisotropy", "settings": {"functional": "r2SCAN", "self-consistent": false}}, "method": {"name": "magnetocrystalline anisotropy, for the crystal as relaxed in r²SCAN", "program": "dft"}, "notes": ["The remaining notes are on the crystal's structure and ground state.", "r²SCAN can choose the wrong magnetic order, or give one to a crystal that really has none."], "caution": "The crystal's structure or ground state is in some doubt; see the notes after the results.", "structure": {"cell": {"a": 4.958, "c": 9.994}, "sites": [["Ca", "2b", 0, 0, 0], ["V", "2c", "1/3", "2/3", 0.25], ["Se", "2d", "2/3", "1/3", 0.25], ["O", "12i", 0.0164, 0.3907, 0.6464]], "relaxed_in": "r²SCAN", "starting_structure": "a calculated one from the Alexandria database"}, "ground_state": {"method": "r²SCAN", "program": "dft", "energy_above_hull_meV_per_atom": 140, "magnetic_order": "antiferromagnetic"}, "notes_on_the_results": {"notes": ["The anisotropy is not settled, since second variation couldn't be solved, and self-consistent runs alone aren't made for an order of so low a symmetry. The finest k-mesh has 48 points, with a smearing of 0.05 eV.", "The remaining notes are on the crystal's structure and ground state.", "In its magnetic order, a distortion strains the crystal by up to 0.2%, which is averaged out in the structure that is given.", "Without a U, the gap in r²SCAN of a compound with moments on an open d shell can be several times too narrow."]}, "run_times": {"this_calculation": ["r²SCAN single point with force-theorem magnetic anisotropy, stopped by an error (36 atoms, 48 k-points, spin-polarised): 1.8 min on 16 vCPUs (AMD EPYC).", "r²SCAN single point (36 atoms, 48 k-points, spin-polarised): 53 s on 16 vCPUs (AMD EPYC).", "pymatgen, Ewald sums of magnetic dipoles: 1 s on 4 vCPUs (Intel Xeon).", "Together these used 43 vCPU-minutes."]}}